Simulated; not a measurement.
{"formula": "LiOsO3", "space_group": "R-3c", "property": "band gap and magnetic moments under pressure", "method": {"name": "r²SCAN, from cells of slightly less and more volume with the shape and atoms relaxed, at 0 K", "program": "dft", "known_error": "In our tests of r²SCAN on nine mostly stiff crystals without moments, the gap's dE/d ln V was on average 1.0 eV from the measured one and its dE/dP 7 meV per GPa, though a soft crystal's error per GPa can be many times that, and those tests say nothing of a magnet's slopes."}, "notes": ["The slopes leave out spin–orbit coupling, which can change them.", "The remaining notes are on the crystal's structure and ground state.", "A real form can lie above another if it is made at high pressure or temperature. DFT can also misrank two forms, as r²SCAN puts rutile above anatase, and hcp Co above bcc.", "With spin–orbit coupling a gap in r²SCAN is usually too narrow, so it needn't be nearer the real one than the gap without.", "The magnetic orders were compared without spin–orbit coupling, which is strong on Os, and can change which is lowest.", "r²SCAN can choose the wrong magnetic order, or give one to a crystal that really has none."], "caution": "Some of these results are doubtful; see the notes after them.", "structure": {"cell": {"a": 5.1, "c": 13.145}, "sites": [["Li", "6a", 0, 0, 0.25], ["Os", "6b", 0, 0, 0], ["O", "18e", 0.3744, 0, 0.25]], "relaxed_in": "r²SCAN", "starting_structure": "a calculated one from the Materials Project"}, "values": {"gap_slope_with_pressure_meV_per_GPa": -5.1, "gap_slope_with_log_volume_eV": 0.96, "least_direct_gap_slope_with_log_volume_eV": 0.49, "log_moment_slope_with_log_volume": 0.6, "hydrostatic_bulk_modulus_GPa": 187}, "ground_state": {"method": "r²SCAN", "program": "dft", "energy_above_hull_meV_per_atom": 7, "band_gap_eV": 0.53, "band_gap_with_spin_orbit_eV": 0.37, "magnetic_order": "antiferromagnetic"}, "notes_on_the_results": {"notes": ["With 2% less and more volume (steps of 0.02 in ln V), and the shape and atoms relaxed, in the same magnetic order, the pressure changes by +3.90 and −3.59 GPa, which is a bulk modulus of 187 GPa. Each 1% of volume changes a by 0.28% and c by 0.44%.", "The r²SCAN gap changes by −20 meV when squeezed and by +19 meV when stretched, so dE/d ln V is 0.96 eV and dE/dP is −5.1 meV per GPa.", "The least direct gap changes by −10 meV when squeezed and by +10 meV when stretched, so its dE/d ln V is 0.49 eV and its dE/dP is −2.6 meV per GPa.", "The integral of the spin density's size, which is 0.36 μB per atom, changes by −1.22% when squeezed and by +1.16% when stretched, so d ln m/d ln V is 0.60.", "A slope of under 1 eV in the volume is within the method's error, so even its sign is unsure.", "The remaining notes are on the crystal's structure and ground state.", "The crystal lies 7 meV per atom above another structure of this formula, one from the Materials Project in space group R3c.", "Without a U, the gap in r²SCAN of a compound with moments on an open d shell can be several times too narrow."]}, "run_times": {"this_property": ["r²SCAN relaxation in a fixed cell, 7 runs (10 atoms, 432 k-points, spin-polarised): from 8 s to 11 s (both of those: 3 steps) on 16 vCPUs (AMD EPYC), summing to 61 s.", "r²SCAN single point with band energies, 3 runs (10 atoms, 432 k-points, bands at 45 k-points, spin-polarised): 6 to 7 s each on 16 vCPUs (AMD EPYC), summing to 19 s.", "Together these used 21 vCPU-minutes."]}}